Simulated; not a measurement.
{"formula": "In3AlO6", "space_group": "R-3", "property": "point defect", "of": {"defect": "Sm on In's site"}, "method": {"name": "r²SCAN supercell at one k-point, searched from several starting structures in PBEsol, relaxed in VASP, given its energies by single points in our DFT code, corrected for its size, and set against HSE06's band edges, with the 4f electrons of Sm held in the core, as many as Sm³⁺ has", "program": "VASP 6.6.1 for the supercells' structures, with our DFT code for their energies, our DFT code for the band edges and the permittivity, and pydefect 0.10.1 for the correction", "known_error": "This sort of defect wasn't checked systematically, but donors' levels deeper than 0.1 eV were 0.4 eV from measured ones on average, and anion vacancies' 0.6 eV; any level at which the 4f shell of Sm gains or loses an electron is missing, and so is any charge that needs one; formation energies were 0.5 eV off for Schottky and Frenkel pairs, nearly all in halides, and a like calculation of neutral oxygen vacancies was 0.8 eV off. All those tests but the oxygen vacancies' had VASP's energies for the supercells, and not our DFT code's. The cells weren't relaxed again in our DFT code, which would usually change the energies only slightly."}, "notes": ["Charges from +2 to −2 were calculated, in a supercell of 80 atoms whose images lie 10.5 Å apart. There, at one mean-value k-point, away from Γ, VASP relaxed 16 defect structures with PBEsol, and then, with r²SCAN, the best at each charge that the defect held. A relaxation stops, often at its first step in the second functional, once it is predicted to gain under 4 meV more in the first or 8 meV in the second, and that gain is counted. One that runs out of steps may have up to 50 meV left. The size correction (after Kumagai and Oba) uses a static permittivity of 10.0 to 11.1 by axis.", "The 4f electrons of Sm are held in the core, so any band edge, level or trapping that they would bring is left out.", "O₂ is taken as no richer than at 1000 K and 1 bar, and all else is at 0 K.", "An electron that might trap itself beside it wasn't sought. Only the nearest neighbours are listed, so longer bonds may be left out. HSE06 often makes so wide a gap too narrow, by a few tenths of an eV or, in the widest, by over 2 eV, so levels may lie further from one edge or both than is given, and one just inside the true gap may be missed. The edges' error also passes into the formation energies of charged states, and of those with a shallow or localised carrier.", "The remaining notes are on the crystal's structure and ground state.", "The gap of an oxide of Zn, Cd, In or tetravalent Sn in r²SCAN is often half the real one."], "caution": "Some of these results are doubtful; see the notes after them.", "structure": {"cell": {"a": 8.851, "c": 10.459}, "sites": [["In", "18f", 0.0422, 0.267, 0.2066], ["Al", "3a", 0, 0, 0], ["Al", "3b", 0, 0, 0.5], ["O", "18f", 0.0246, 0.1979, 0.4031], ["O", "18f", 0.0265, 0.1829, 0.8877]], "relaxed_in": "r²SCAN", "starting_structure": "a calculated one from the Alexandria database"}, "values": {"host_band_gap_eV": 3.34, "stable_charges": [0], "transition_levels": [], "formation_energy_with_fermi_level_at_valence_band_top_eV": {"0": 0.93}, "formation_energy_with_fermi_level_in_mid_gap_eV": 0.93, "growth_for_these_energies": {"favours_the_defect": "most", "chemical_potentials_from_elements_at_0_K_eV": {"Sm": -5.19, "In": -0.03}, "in_equilibrium_with": ["the phases into which the crystal would decompose, in its place", "solid Al₂O₃ from the Materials Project", "solid In₂O₃ from the Materials Project", "solid SmAlO₃ from the Materials Project"]}}, "ground_state": {"method": "r²SCAN", "program": "our DFT code", "energy_above_hull_meV_per_atom": 25, "magnetic_order": "none"}, "notes_on_the_results": {"notes": ["Aligned by the mean electrostatic potential, HSE06's valence-band top lies 0.76 eV below r²SCAN's, and its conduction-band bottom 0.20 eV above r²SCAN's, whose gap is 2.38 eV with the supercell's settings. Unless it is said below, a deep level stays put while those edges move, so its depth changes by that edge's shift.", "The formation energies and levels are from single points in our DFT code with r²SCAN, at the same k-point, on the structures that VASP relaxed: the perfect cell's and the defect's at charges of +2 and 0, and also as the trapped hole distorts it. The elements' energies are our DFT code's too, as the chemical potentials are. The structures, the spins, the orbitals that decide which states count and the relaxation that follows a capture are VASP's. So are r²SCAN's own gap and band edges above, and the energy by which the perfect crystal traps a carrier, which therefore compares only roughly with the energies here. Our DFT code holds the 4f electrons of Sm in the core too, with an f projector that was set by agreement with VASP.", "At a charge of 0, it has 6 O at 2.24 to 2.35 Å, where In had 6 O at 2.13 to 2.26 Å. At a charge of +1 the defect has the localised hole. It is shared by two O, which close from 2.57 to 2.36 Å and hold 44% and 29% of its orbital.", "At a charge of +2 it or the atoms near it can rearrange, but the best such structure that was found misses being stable by 0.76 eV where it comes nearest: it has 6 O at 2.24 to 2.28 Å, where In had 6 O at 2.13 to 2.26 Å, and lies 0.5 Å off the site, and 2 O atoms have moved 0.6 to 0.7 Å off their sites, and two O have formed a bond of 1.58 Å.", "These energies put the crystal 25 meV per atom above its competing phases of other formulas, which is within the functional's error, so it is taken as level with them, which narrows the chemical potentials' range or fixes them.", "The following capture's numbers are only for information, and aren't settled, since the energy of one of its two charges isn't. At a charge of +1 the defect can capture an electron from the conduction-band bottom, which frees 2.85 eV. The atoms then move, by 2.2 amu^½ Å in mass-weighted distance, and give 0.95 eV to phonons, so the emission peaks at 1.90 eV. Of that relaxation, 0.29 eV is the correction for the cell's size, mostly for the ions' polarisation beyond it. The motion and its forces are only those within the cell. By the forces that set off that motion, the phonons' mean energy is 60 meV, and so the Huang–Rhys factor is 16. That makes the band 0.56 eV wide at half its height in the cold, and 0.62 eV at 300 K. The two states' parabolas cross 0.95 eV up, which is the classical barrier to capture without light. Any error in HSE06's gap passes into these energies.", "A hole traps itself beside it by 0.49 eV, and in the perfect crystal by 0.36 eV, both by VASP, so the defect hardly binds it, and the energy and levels at a charge of +1 aren't counted.", "These numbers aren't settled, and are only for information. With the Fermi level at the valence-band top, the formation energy came out at 1.21 eV at a charge of +2 and 0.45 eV at +1. A localised carrier's energy is from an orbital of the distorted cell without it, and moves with its band edge from r²SCAN to HSE06. Counted from the valence-band top, the runs put the level (+1/0) at 0.48 eV."]}, "run_times": {"this_property": ["Our DFT code, r²SCAN single point (20 atoms, 54 k-points): 8 s on 4 vCPUs (AMD EPYC).", "Our DFT code, HSE06 single point with band energies (20 atoms, 54 k-points, bands at 2 k-points): 81 s on 16 vCPUs (AMD EPYC).", "Our DFT code, r²SCAN single point with band energies (20 atoms, 81 k-points, bands at 4 k-points): 9 s on 4 vCPUs (AMD EPYC).", "Our DFT code, r²SCAN DFPT Γ-point phonons, permittivity and Born charges with their ground state (20 atoms, 81 k-points, further k-points of its own for the field's response): 68 s on 16 vCPUs (AMD EPYC).", "pydefect, finite-size charge corrections, 22 runs: 2 to 4 s each on 4 vCPUs, summing to 49 s.", "Our DFT code, r²SCAN single point, 3 runs (80 atoms, 1 k-point): from 10 s to 10 s on 16 vCPUs (Intel Xeon), summing to 30 s.", "Our DFT code, r²SCAN single point (80 atoms, 1 k-point): 18 s on 4 vCPUs (Intel Xeon).", "Our DFT code, r²SCAN single point with band energies (20 atoms, 81 k-points, bands at 14 k-points): 36 s on 4 vCPUs (Intel Xeon).", "Its runs, timed or not, include those on the perfect crystal, and any on an element, but not those behind its hull of competing phases."]}}